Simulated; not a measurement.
{"formula": "CsAu(NH3)", "space_group": "C2/c", "property": "relaxed structure and formation energy", "method": {"name": "r²SCAN", "program": "our DFT code", "known_error": "On compounds other than oxides and halides in our tests, it missed measured formation enthalpies by 0.06 eV per atom and volumes by 1.6% on average. Its competing phases and elements may have used one too. Put on one zero, their energies agreed within 0.13 meV per atom in nine of ten, but about one magnetic run in fifty ended in another state."}, "notes": ["The values with spin–orbit coupling rest on a further run, with no atom moved. All the others leave it out. In our tests on six compounds, our DFT code and VASP differed by 0.01 eV per atom on average in the coupling's effect on the formation energy.", "The hull is built from a list of measured and predicted phases of these elements, in the same method. Most of those were relaxed by a learned potential and then loosely by DFT, which in a few left the potential's cell as it was.", "In our tests the cohesive energies of 22 transition metals missed by 0.4 eV per atom on average, and a compound carries its elements' errors in proportion.", "The formation energy leaves out zero-point energy, which matters with so much hydrogen, and in our tests those of compounds rich in N–H bonds lay 0.06 to 0.19 eV per atom below their measured enthalpies.", "A label such as H1 counts that element's sites, in the structure's order.", "The formation energy is relative to bcc Cs, fcc Au, N₂ molecules and H₂ molecules.", "Our list of phases has no other structure of this formula, so none was compared."], "structure": {"cell": {"a": 7.623, "b": 7.007, "c": 16.654, "beta": 103.5}, "sites": [["Cs", "8f", 0.0717, 0.1258, 0.3949], ["Au", "8f", 0.102, 0.3753, 0.951], ["N", "8f", 0.2222, 0.519, 0.2489], ["H", "8f", 0.1695, 0.4542, 0.7991], ["H", "8f", 0.2466, 0.376, 0.2493], ["H", "8f", 0.1207, 0.4554, 0.6975]], "relaxed_in": "r²SCAN", "before_relaxation": {"source": "a measured one from the Crystallography Open Database", "space_group": "C2/c", "cell": {"a": 7.211, "b": 7.035, "c": 16.826, "beta": 102.37}, "sites": [["Cs", "8f", 0.0722, 0.1247, 0.3944], ["Au", "8f", 0.0998, 0.3752, 0.9495], ["N", "8f", 0.225, 0.495, 0.25], ["H", "8f", 0.1153, 0.4495, 0.7572], ["H", "8f", 0.2121, 0.3665, 0.2507], ["H", "8f", 0.2481, 0.4679, 0.7012]]}}, "values": {"formation_energy_eV_per_atom": -0.35, "energy_above_hull_meV_per_atom": 12, "cohesive_energy_eV_per_atom": 3.0, "band_gap_eV": 1.09, "gap_is_direct": false, "least_direct_gap_eV": 1.14, "density_g_per_cm3": 5.33, "volume_Å3_per_atom": 18.02, "magnetic_order": "none", "formation_energy_with_spin_orbit_eV_per_atom": -0.336, "band_gap_with_spin_orbit_eV": 1.06, "least_direct_gap_with_spin_orbit_eV": 1.13, "dimensions_of_bonding": 3, "is_polar": false, "nearest_neighbours_Å": {"N–H": 1.02, "Au–Au": 3.02, "Cs–N": 3.24}, "neighbours": {"Cs": "4 N (2 at 3.24 to 3.25 and 2 at 3.98 to 4.01 Å) and 4 Au at 3.59 to 3.63 Å [2 more Au at 3.91 to 3.93 Å]", "Au": "2 Au at 3.02 and 3.05 Å (117° apart) and 4 Cs at 3.59 to 3.63 Å", "N": "3 H (1 at 1.02 and 2 at 1.03 Å) and 4 Cs (2 at 3.24 to 3.25 and 2 at 3.98 to 4.01 Å, the nearest two 93° apart)", "H1": "1 N at 1.03 Å", "H2": "1 N at 1.02 Å, facing 1 N at 2.51 Å (N–H···N 175°)", "H3": "1 N at 1.03 Å"}, "lowest_mixture_of_other_formulas": [{"formula": "Cs(NH3)NH2", "space_group": "Pnma", "share_of_atoms": 0.593, "formation_energy_eV_per_atom": -0.39, "structure_is_from": "the Materials Project"}, {"formula": "Cs3Au7", "space_group": "Cmmm", "share_of_atoms": 0.185, "formation_energy_eV_per_atom": -0.313, "structure_is_by_analogy": true}, {"formula": "CsAuH2", "space_group": "I4/mcm", "share_of_atoms": 0.148, "formation_energy_eV_per_atom": -0.33, "structure_is_from": "our own calculations"}, {"formula": "NH3", "space_group": "P2_13", "share_of_atoms": 0.074, "formation_energy_eV_per_atom": -0.34, "structure_is_from": "the Materials Project"}], "energy_above_that_mixture_meV_per_atom": 12}, "measured": ["The calculation began from the structure of COD 1535592 (Mudring et al., Angew. Chem. Int. ed. 41, 120, 2002)."], "notes_on_the_results": {"notes": ["DFT reaches this structure both by itself and after a learned potential has taken the relaxation's first steps. No distortion of lower symmetry was looked for, except any that an order of spins or orbitals brings, so the crystal may be unstable against one.", "No moments survive from a start with parallel spins.", "The band gap is indirect, from the zone-boundary point k = (0.5, 0.5, −0.5) to a point near k = (0.33, 0.33, −0.67). At their nearest, the two edges' k-points lie 0.23 Å⁻¹ apart. The least direct gap lies at the zone-boundary point k = (0.5, 0.5, 0). Here k is in the reciprocal axes of the conventional cell.", "At its size, the gap in r²SCAN is typically 20 to 40% too narrow, by our tests, and can be under half the real one."]}, "run_times": {"relaxation_and_ground_state": ["The learned potential PET-MAD, first guess at the structure, which DFT may not use (24 atoms): 24 s on 4 vCPUs (AMD EPYC).", "Our DFT code, r²SCAN single point, 2 runs (24 atoms): 9 s (15 k-points) and 23 s (24 k-points, spin-polarised) on 4 vCPUs (AMD EPYC).", "Our DFT code, r²SCAN single point, 2 runs (24 atoms): 14 s (32 k-points, spin-polarised) and 14 s (98 k-points) on 16 vCPUs (AMD EPYC).", "Our DFT code, r²SCAN relaxation, 2 runs (24 atoms): 12 s (24 k-points, 6 steps) and 21 s (32 k-points, 10 steps) on 16 vCPUs (AMD EPYC).", "Our DFT code, r²SCAN single point with band energies, 2 runs (24 atoms, 24 k-points): 16 s (bands at 49 k-points) and 17 s (bands at 74 k-points) on 16 vCPUs (AMD EPYC).", "Our DFT code, r²SCAN+SOC single point with band energies (24 atoms, 15 k-points, bands at 12 k-points): 16 s on 16 vCPUs (AMD EPYC).", "Together these used 33 vCPU-minutes."]}}